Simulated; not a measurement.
{"formula": "Cs3Mn2Br8", "space_group": "R-3m", "property": "plasma frequency and Fermi velocity", "method": {"name": "r²SCAN+U+rVV10 (U = 1.7 eV on Mn)", "program": "The DFT code and BoltzTraP2 26.3.1", "known_error": "In our tests on 28 metals, its plasma frequencies missed the measured ones by 13% in the median and were mostly too high, most of all in the magnets Fe and FeSn, at 1.7 and 2.6 times the measured."}, "notes": ["BoltzTraP2 interpolated the bands from 132 irreducible k-points. The sums over the Fermi surface are at 300 K, without spin–orbit coupling. The plasma frequency is Drude's, unscreened. All electrons are taken to have one mean free path λ, which isn't calculated. Correlations that make electrons heavier are left out.", "These figures depend on the U, and this method can leave a real Mott insulator metallic.", "These are the figures of the magnetic order that is given, and can change much with that order.", "The remaining notes are on the crystal's structure and ground state.", "r²SCAN+U+rVV10 can choose the wrong magnetic order, or give one to a crystal that really has none."], "caution": "Some of these results are doubtful; see the notes after them.", "values": {"plasma_frequency_eV": 1.01, "rms_fermi_velocity_1e5_m_per_s": 1.44, "resistivity_times_mean_free_path_1e-16_ohm_m2": 79.8, "lowest_plasma_frequency_eV": 0.15, "highest_plasma_frequency_eV": 1.23, "resistivity_times_mean_free_path_along_best_axis_1e-16_ohm_m2": 53.9, "resistivity_times_mean_free_path_along_worst_axis_1e-16_ohm_m2": null, "spin_polarisation_of_current_percent": 100}, "structure": {"cell": {"a": 7.456, "c": 30.054}, "sites": [["Cs", "3a", 0, 0, 0], ["Cs", "6c", 0, 0, 0.2067], ["Mn", "6c", 0, 0, 0.4045], ["Br", "6c", 0, 0, 0.323], ["Br", "18h", 0.1593, 0.8407, 0.1039]], "relaxed_in": "r²SCAN+U+rVV10 (U = 1.7 eV on Mn)", "starting_structure": "a calculated one from the Alexandria database"}, "ground_state": {"method": "r²SCAN+U+rVV10", "program": "dft", "energy_above_hull_meV_per_atom": 81, "magnetic_order": "ferromagnetic", "kind_of_order_is_decided_in_this_method": false}, "notes_on_the_results": {"notes": ["The plasma frequency is 1.23 eV in the ab plane and 0.15 along c, with a root mean square of 1.01.", "The resistivity times λ is 53.9 × 10⁻¹⁶ Ω m² in the ab plane and 2100 along c, with a harmonic mean of 79.8. A product of over 999 isn't given as a value, since it is only rough, and the k-mesh's noise can make it far too low.", "The mean plasma frequency is 1.01 eV for the majority spin and 0.00 eV for the minority spin, which add in squares. In these sums the two spins have 0.70 and 0.00 states per eV and atom. With one relaxation time, the current's spin polarisation is 100%, in favour of the majority spin.", "A plasma frequency under 0.2 eV may be mostly the k-mesh's noise.", "The remaining notes are on the crystal's structure and ground state.", "The magnetic order is undecided, since the lowest states are too close to rank with confidence.", "The Mn ions lie on a symmetry axis and, by a rough count from the net moment, may have their d level partly filled. Uniform strains that split it led to no clearly lower state, but no run started from a Jahn–Teller distortion that alternates from ion to ion. So r²SCAN+U+rVV10 could have missed a gap that needs such a distortion, or an order of the orbitals or charges.", "The crystal comes out as a metal with its U, which suits insulators: a U favours moments, and an order of charges or orbitals that would open a gap can be missed."]}, "run_times": {"this_property": ["r²SCAN+U+rVV10 single point with band energies, 5 runs (13 atoms, 196 k-points, spin-polarised): from 30 s (bands at 28 k-points) to 91 s (bands at 320 k-points) on 16 vCPUs, summing to 4.3 min.", "BoltzTraP2, band interpolation and Boltzmann transport, 3 runs (13 atoms, 5 bands): from 2 s (58 irreducible k-points) to 4 s (132 irreducible k-points) on 4 vCPUs (AMD EPYC), summing to 9 s.", "Together these used 70 vCPU-minutes."]}}